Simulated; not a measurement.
{"material": "amorphous Zn₂SnO₄", "nominal_atomic_percent": {"O": 57.14, "Sn": 14.29, "Zn": 28.57}, "how_its_cells_were_made": "The learned potential PET-MAD-S 1.6 cooled 6 melts of about 98 atoms (starting temperature 3100 to 3900 K) at 68 to 87 K/ps, with its pressure corrected to DFT's, to 45% of their starting temperature, and then to 300 K in a few ps. VASP, in r²SCAN+rVV10 without spin, then relaxed each glass's atoms and volume at 0 K. Springs kept the hot anions from pairing. So fast a quench leaves more disorder than a real glass has, and the composition may really crystallise or unmix.", "cell": "Number 1 of 6. One cell's values scatter about the glass's.", "atoms_in_the_cell": {"O": 56, "Sn": 14, "Zn": 28}, "structure": {"method": "A learned potential's quench, last relaxed in r²SCAN+rVV10 by our DFT code.", "cubic_cell_side_angstrom": 10.722, "positions_angstrom": {"O": [[7.38, 5.7, 0.99], [5.89, 4.45, 9.04], [2.3, 4.79, 6.89], [1.42, 4.05, 3.51], [8.99, 2.9, 1.75], [1.8, 6.57, 1.17], [3.72, 0.2, 5.18], [8.98, 4.94, 4.4], [2.08, 2.33, 5.69], [0.47, 9.03, 1.45], [6.46, 10.52, 4.17], [7.67, 1.37, 8.97], [0.45, 0.07, 5.07], [5.7, 9.94, 9.91], [9.52, 7.07, 10.4], [3.85, 2.87, 3.74], [9.44, 7.38, 2.95], [1.39, 1.08, 2.54], [6.85, 8.46, 2.11], [7.17, 7.05, 5.48], [8.94, 9.3, 4.84], [6.1, 5.69, 3.51], [4.22, 7.54, 1.86], [8.55, 9.75, 10.43], [3.98, 10.51, 2.03], [1.72, 8.45, 4.01], [5.37, 3.95, 1.32], [1.88, 8.87, 6.67], [2.15, 10.54, 10.42], [10.36, 1.14, 10.52], [8.88, 0.2, 2.22], [5.31, 1.83, 6.9], [9.79, 2.33, 4.4], [4.1, 10.18, 7.86], [3.32, 5.99, 4.39], [0.99, 6.03, 8.8], [2.8, 2.78, 0.48], [3.26, 8.03, 9.19], [8.46, 6.37, 8.13], [10.45, 5.05, 1.52], [4.67, 1.77, 9.67], [3.44, 5.33, 9.92], [0.77, 3.54, 9.75], [7.68, 4.03, 6.75], [5.02, 8.37, 4.72], [4.64, 6.99, 7.14], [6.6, 9.56, 7.33], [8.35, 3.91, 9.9], [4.87, 4.44, 5.73], [1.8, 1.01, 8.11], [6.68, 1.43, 1.07], [0.26, 9.1, 8.83], [10.2, 2.95, 7.3], [10.21, 7.27, 6.45], [6.21, 7.34, 9.77], [6.66, 2.52, 4.06]], "Sn": [[8.39, 0.93, 0.19], [1.52, 1.7, 10.0], [10.57, 7.1, 1.36], [2.18, 9.7, 8.5], [5.88, 0.64, 8.42], [7.43, 5.71, 9.71], [2.84, 4.12, 5.09], [10.18, 3.91, 3.18], [7.0, 9.07, 5.41], [5.17, 8.44, 8.43], [5.16, 6.38, 5.22], [4.5, 3.68, 10.32], [0.23, 8.79, 5.35], [10.22, 7.29, 8.5]], "Zn": [[4.86, 0.55, 0.55], [3.32, 1.27, 6.84], [5.82, 3.76, 7.22], [2.12, 10.08, 1.71], [2.49, 2.74, 2.36], [8.13, 3.17, 5.13], [9.94, 3.73, 0.18], [0.73, 4.25, 7.8], [7.03, 8.75, 0.2], [10.34, 0.73, 3.33], [2.98, 6.19, 8.02], [10.49, 9.79, 10.57], [7.94, 6.32, 3.47], [1.59, 5.12, 10.56], [7.34, 1.11, 2.96], [5.15, 9.22, 2.82], [8.59, 5.83, 6.24], [2.62, 7.03, 2.96], [2.23, 0.86, 4.26], [5.85, 6.57, 1.74], [8.6, 9.11, 2.78], [5.25, 1.33, 4.81], [0.22, 1.76, 6.09], [5.44, 3.87, 3.31], [8.53, 2.96, 8.18], [7.29, 3.67, 1.15], [3.26, 9.03, 5.3], [3.43, 7.2, 0.18]]}}, "density": {"method": "The volume that VASP's r²SCAN+rVV10 gave after the learned potential's quench.", "known_error": "It was 4% from the measured density (root mean square) in 45 oxide glasses and dense films.", "g_per_cm3": 5.91}, "thermal_conductivity": {"method": "Calculated by the harmonic theory of Allen and Feldman, in r²SCAN+rVV10 without spin, by our plane-wave PAW DFT code. That relaxed the cell's atoms again at its volume, to 0.003 eV/Å, and found its force constants by perturbation theory, at 500 eV and Γ. They were interpolated to 4×4×4 wavevectors, with the long-ranged forces of the Born charges. A mode's diffusivity sums its couplings to the others by the heat flux, and we gave that sum's delta function a Gaussian's standard deviation of 0.99 meV, which is four spacings of the lower half of the modes. The modes have Bose–Einstein statistics, and the structure is frozen at every temperature. Anharmonicity, the long free paths of sound waves, any electrons' heat and a film's interfaces are left out.", "known_error": "It usually reads low, and it failed its check on films. For about 55 bulk oxide glasses at room temperature, it gave a median 0.8 of the measured value, and 0.65 to 1.1 for eight in ten. About a quarter of those were measured as diffusivities, which we multiplied by our own heat capacities. For 19 oxide and nitride films the median was 0.8 too, but that range was 0.5 to 1.6, and it predicted the changes between one laboratory's films no better than assuming none. In–Zn and In–Ga–Zn oxides read 0.45 to 0.75, and no oxide of Hf or Zr could be checked. Other temperatures are nearly unchecked, and the cold values can be much lower still, as Si₃N₄'s was at 100 K.", "at_300_k_w_per_m_k": 0.795, "along_x_y_and_z_at_300_k_w_per_m_k": [0.819, 0.789, 0.776], "by_temperature_w_per_m_k": {"100 K": 0.457, "150 K": 0.593, "200 K": 0.685, "250 K": 0.75, "300 K": 0.795, "400 K": 0.85, "500 K": 0.88, "600 K": 0.898}}, "dielectric_response": {"method": "Perturbation theory in r²SCAN+rVV10 by our DFT code, on a shifted 2×2×2 mesh, with the ions' part from the harmonic modes at Γ. One soft mode can dominate that part in a cell.", "known_error": "These weren't themselves checked against measurements. In 356 oxide cells both constants were a median 2% above those of a method in VASP, whose static constant erred by about 25% against measured oxides. That one was 1.6 to 1.8 times too high for five of nine films with much La or Zr, and only 0.4 to 0.6 of the four highest measured constants, those of Nb₂O₅, SrTa₂O₆, LaLuO₃ and a bismuth borate.", "electronic_dielectric_constant": 4.27, "static_dielectric_constant": 14.4, "mean_born_charges_e": {"O": -2.05, "Sn": 3.94, "Zn": 2.13}}, "run_times": ["r²SCAN+rVV10 relaxation, perturbation theory with a field and Allen–Feldman sums in our DFT code (98 atoms): 712 s on 16 vCPUs (AMD EPYC)."]}